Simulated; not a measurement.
{"formula": "CaGeO3", "space_group": "P-1", "property": "vacancy", "of": {"defect": "Ca vacancy", "charge": 0}, "method": {"name": "r²SCAN supercell, relaxed in a fixed cell", "program": "dft", "known_error": "In 25 pure metals the vacancy's energy was 0.3 eV from the measured one on average and up to 1.1 eV off, and five vacancies other than O's in compounds with a gap were 0.2 to 1.1 eV too low; no alloy or metallic compound was checked, and of magnetic compounds only two oxides, whose O vacancies were 0.3 and 0.9 eV too high."}, "notes": ["Only the neutral defect was calculated, though in a crystal with a gap a charged one may cost less.", "An element's sites are numbered in the order in which the structure lists them.", "The remaining notes are on the crystal's structure and ground state.", "A real form can lie above another if it is made at high pressure or temperature. DFT can also misrank two forms, as r²SCAN puts rutile above anatase, and hcp Co above bcc.", "The gap in r²SCAN is typically 20 to 30% too narrow, by our tests."], "caution": "Some of these results are doubtful; see the notes after them.", "values": {"formation_energy_with_its_atom_put_in_its_element_eV": null, "element_as": null, "change_of_net_moment_muB": null}, "structure": {"cell": {"a": 7.301, "b": 7.543, "c": 8.135, "alpha": 103.48, "beta": 94.69, "gamma": 90.11}, "sites": [["Ca", "2i", 0.0305, 0.2536, 0.0124], ["Ca", "2i", 0.2586, 0.9268, 0.7078], ["Ca", "2i", 0.2613, 0.426, 0.7084], ["Ge", "2i", 0.2221, 0.5558, 0.3223], ["Ge", "2i", 0.2251, 0.1063, 0.3184], ["Ge", "2i", 0.4466, 0.7738, 0.0945], ["O", "2i", 0.026, 0.5735, 0.192], ["O", "2i", 0.0278, 0.0239, 0.1883], ["O", "2i", 0.2252, 0.6373, 0.538], ["O", "2i", 0.2304, 0.1267, 0.5321], ["O", "2i", 0.2594, 0.3197, 0.2707], ["O", "2i", 0.2892, 0.7257, 0.9194], ["O", "2i", 0.3165, 0.2292, 0.904], ["O", "2i", 0.4186, 0.6296, 0.2387], ["O", "2i", 0.421, 0.9969, 0.2261]], "relaxed_in": "r²SCAN", "starting_structure": "a measured one from the Crystallography Open Database"}, "ground_state": {"method": "r²SCAN", "program": "dft", "energy_above_hull_meV_per_atom": 12, "magnetic_order": "none"}, "notes_on_the_results": {"notes": ["Those differ slightly, which adds to the error of any difference between the runs, and can by itself fail a check.", "Its energy isn't settled. With the atom put back, the supercell doesn't return to the crystal's state, but stays 4.35 eV above it. In a supercell of 90 atoms that repeats every 10.5 Å, the calculation gave 10.49 eV for the vacancy on Ca1, against fcc Ca (space group Fm-3m). Relaxed again without the vacancy, the supercell stays 4.35 eV above the undistorted crystal, so the vacancy is set against the undistorted one, with only 0.05 eV taken off for that. A lone vacancy's energy in this crystal may be very different, so nothing here counts as a value. A learned potential (PET-OMat) gave DFT its first guess. 12 further starting structures for DFT had a new bond between two of the vacancy's anions. One of those gave the lowest form.", "The remaining notes are on the crystal's structure and ground state.", "The crystal lies 12 meV per atom above another structure of this formula, one from the Materials Project in space group I4_1/a."]}, "run_times": {"this_property": ["The learned potential PET-OMat, relaxations of a supercell with a vacancy (89 atoms, 3 defect positions): 8.0 min on 16 vCPUs (Intel Xeon).", "r²SCAN relaxation in a fixed cell, 16 runs (8 k-points): from 6 s (89 atoms, 6 steps) to 16 s (89 atoms, spin-polarised, 23 steps) on one H100 GPU, summing to 2.5 min.", "r²SCAN relaxation in a fixed cell, 20 runs (89 atoms, 8 k-points): from 46 s (8 steps) to 5.0 min (spin-polarised, 14 steps) on 16 vCPUs, summing to 44 min.", "r²SCAN single point, 61 runs: from 25 s (30 atoms, 24 k-points) to 17 min (89 atoms, 8 k-points, spin-polarised) on 4 vCPUs, summing to 5.3 h.", "r²SCAN single point, 4 runs (89 atoms, 8 k-points, spin-polarised): 5 to 8 s each on one H100 GPU, summing to 25 s.", "r²SCAN single point (89 atoms, 8 k-points, spin-polarised): 99 s on 16 vCPUs (Intel Xeon).", "r²SCAN single point, 3 runs (89 atoms, 8 k-points, spin-polarised): 2.7 to 6.2 min each on 16 vCPUs, summing to 15 min.", "r²SCAN single point, 3 runs (89 atoms, 8 k-points, spin-polarised): 13 to 15 s each on one H100 GPU, summing to 42 s.", "Together these used 40 vCPU-hours and 3.6 min of an H100.", "Its runs, timed or not, include those on the perfect crystal, but not any shared ones behind its element's energy."]}}